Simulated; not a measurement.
{"formula": "Ba3MgZn2", "space_group": "P4/mmm", "property": "electric field gradients and quadrupole couplings", "method": {"name": "r²SCAN", "program": "dft", "known_error": "In our tests on 74 crystals, 83 quadrupole couplings of various elements lay typically 10% from the measured ones, and within 25% four times in five, though small ones can be far off."}, "caution": "Some of these results are doubtful; see the notes after them.", "values": {"sites": null}, "structure": {"cell": {"a": 4.132, "c": 12.803}, "sites": [["Ba", "1a", 0, 0, 0], ["Ba", "2g", 0, 0, 0.3128], ["Mg", "1d", 0.5, 0.5, 0.5], ["Zn", "2h", 0.5, 0.5, 0.1614]], "relaxed_in": "r²SCAN", "starting_structure": "a calculated one from the Alexandria database"}, "ground_state": {"method": "r²SCAN", "program": "dft", "energy_above_hull_meV_per_atom": 37, "magnetic_order": "none"}, "notes_on_the_results": {"notes": ["The gradients are for atoms at rest. Vzz is the tensor's principal value of largest size, in 10²¹ V/m², and η its asymmetry. C_Q is the size of eQVzz/h, for ⁶⁷Zn, which has spin 5/2 and Q = +122 mb (Stone, IAEA, INDC(NDS)-0833, 2021). A site's number counts its element's sites in the structure's order. None is given as a value, since a gradient at Zn didn't settle.", "The gradient at Zn didn't settle, since its Vzz of about +0.13 changes by 0.05 on a coarser mesh of k-points.", "Vzz at other sites: Ba1 +1.49, Ba2 −1.40, Mg −0.05.", "At another element's site that isn't called unsure, a coarser mesh of k-points may change the gradient by up to a quarter, or by 0.04 × 10²¹ V/m² where it is small."]}, "run_times": {"this_property": ["r²SCAN single point with electric field gradients (6 atoms, 1,800 k-points): 11 s on 16 vCPUs (AMD EPYC).", "r²SCAN single point with electric field gradients (6 atoms, 864 k-points): 17 s on 4 vCPUs (AMD EPYC).", "Together these used 4.1 vCPU-minutes."]}}